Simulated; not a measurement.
{"formula": "CaIrZnIn", "space_group": "Cmc2_1", "property": "Bader charges", "method": {"name": "r²SCAN, with Bader's analysis of the density", "program": "our DFT code", "known_error": "In our tests on over 100 crystals, our DFT code's and VASP's mean charges of an element differed by 0.01 e in the median, and by about 0.3 e at most, in perchlorates, where our DFT code's match a calculation with all the electrons."}, "notes": ["A Bader charge is not an oxidation state: in a salt it's usually smaller, and in an alloy it also counts how the atoms share the space.", "Our own script averages the atoms' charges, and gives any maximum of the density on a bond between two like atoms of a non-metal or metalloid to those atoms.", "Electrons between the atoms, as in an electride, count as an atom's unless the density has a maximum there.", "The values leave out spin–orbit coupling."], "values": {"mean_charges_e": {"Ca": 1.39, "Ir": -1.54, "Zn": 0.06, "In": 0.1}, "mean_basin_volumes_Å3": {"Ca": 13.9, "Ir": 27.1, "Zn": 17.7, "In": 23.7}}, "structure": {"cell": {"a": 4.223, "b": 10.37, "c": 7.529}, "sites": [["Ca", "4a", 0, 0.0684, 0], ["Ir", "4a", 0, 0.2151, 0.4855], ["Zn", "4a", 0, 0.3402, 0.7922], ["In", "4a", 0, 0.3599, 0.1854]], "relaxed_in": "r²SCAN", "starting_structure": "a calculated one from the Open Quantum Materials Database"}, "ground_state": {"method": "r²SCAN", "program": "our DFT code", "energy_above_hull_meV_per_atom": 64, "magnetic_order": "none"}, "run_times": {"this_property": ["Our DFT code, r²SCAN single point with Bader charges (8 atoms, 540 k-points): 40 s on 4 vCPUs (AMD EPYC)."]}}